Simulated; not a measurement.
{"formula": "NaBa2AgO4", "space_group": "P4/mmm", "property": "refractive index and optical absorption", "method": {"name": "r²SCAN by independent particles, moved to HSE06's gap, without excitons, local fields, phonons or spin–orbit coupling", "program": "dft", "known_error": "In our tests on 54 crystals with direct gaps over 1.2 eV, it missed the refractive index measured below the gap by 3% on average, while Abbe numbers were about a quarter too high, and absorption near the edge was often only half the measured."}, "notes": ["The onsets share the error of HSE06's gap. In our one test on a compound with trivalent Cu, Ag or Au, the mixed-valent AgO, HSE06's gap was a few tenths of an eV narrower than the measured one, though it often overstates other metals' gaps between d levels.", "The remaining notes are on the crystal's structure and ground state.", "In our tests on oxides and fluorides of Cu or Ag that is beyond divalent, the gap in r²SCAN was typically 45 to 65% narrower than HSE06's, which may itself be too wide."], "caution": "Some of these results are doubtful; see the notes after them.", "structure": {"cell": {"a": 6.058, "c": 3.649}, "sites": [["Na", "1a", 0, 0, 0], ["Ag", "1c", 0.5, 0.5, 0], ["Ba", "2e", 0, 0.5, 0.5], ["O", "4j", 0.2639, 0.2639, 0]], "relaxed_in": "r²SCAN", "starting_structure": "a calculated one, made by putting other elements into a structure from the Materials Project or the Crystallography Open Database and relaxing it with the learned potential PET-OMat"}, "values": {"refractive_index_at_long_wavelengths": 2.08, "electronic_permittivity": 4.31, "refractive_index_at_589_nm": 2.18, "refractive_index_at_589_nm_by_polarisation": {"across c": 2.3, "along c": 1.92}, "birefringence_at_long_wavelengths": 0.286, "birefringence_at_589_nm": 0.378, "abbe_number": null, "onset_of_direct_absorption_at_1_per_μm_eV": 3.08, "onset_above_band_gap_eV": 0.71, "onset_of_direct_absorption_at_10_per_μm_eV": 3.59, "direct_absorption_at_589_nm_per_μm": 0, "efficiency_of_an_ideal_solar_cell_0.5_μm_thick_by_direct_absorption_percent": 3.7}, "ground_state": {"method": "r²SCAN", "program": "dft", "energy_above_hull_meV_per_atom": 0, "magnetic_order": "none"}, "notes_on_the_results": {"notes": ["Every transition is moved up by 1.19 eV, which makes the least direct gap 2.38 eV, as in HSE06. That is also its band gap.", "The transition across r²SCAN's least direct gap, at M, is forbidden or nearly so: its Kane energy 2|p|²/m is under 0.01 eV. The first transition at that point whose mean Kane energy is 1 eV or more lies 2.11 eV higher.", "Direct absorption that is under 1 per μm, but can still matter in a thick piece, begins at the least direct gap of 2.38 eV.", "Some polarisation reaches 1 per μm at 3.03 eV, and at 3.33 eV all of them do, a spread of 0.29 eV. By axis, it is first reached at 3.03 eV across c and 3.33 eV along c.", "Up to 9 eV, the mean ε₂, smoothed by 0.1 eV, has peaks of 4.1 at 4.0 eV and 5.3 at 4.9 eV.", "The mean index rises by 0.0975 from 656 to 486 nm, for an Abbe number of 12.1, which doesn't count, since the crystal absorbs at or near those wavelengths.", "Sunlight (AM1.5G) offers 7.8 mA/cm² above the band gap of 2.38 eV, of which a film 500 nm thick on a mirror, with no reflection at its front, absorbs 2.0. With only the radiative loss of a perfect absorber with that gap, a film's efficiency would be 3.7%. That is as uncertain as the absorption near the edge.", "The shift exceeds the gap that it corrects, so the strength of the absorption near the edge is uncertain.", "In hindsight, the test on AgO probably shows no error of HSE06's."]}, "run_times": {"this_property": ["HSE06 single point with band energies (8 atoms, 128 k-points, bands at 2 k-points): 20 s on 16 vCPUs (Intel Xeon).", "r²SCAN single point with independent-particle optics (8 atoms, 128 k-points, 74 bands, k·p interpolation between the k-points): 24 s on 4 vCPUs (AMD EPYC).", "r²SCAN single point with independent-particle optics (8 atoms, 128 k-points, 1 k-point for the optics, 22 empty bands): 8 s on 4 vCPUs (AMD EPYC).", "Together these used 7.5 vCPU-minutes."]}}